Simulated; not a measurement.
{"formula": "SrPr2Al2O7", "space_group": "I4/mmm", "property": "band gap", "method": {"name": "HSE06, without phonons or spin–orbit coupling", "program": "our DFT code", "known_error": "In our tests on crystals other than halides to which it gave 4 to 6 eV, HSE06 missed 14 measured band gaps by 0.4 eV on average, nearly always too narrow, and 28 edges of absorption by as much, either way."}, "notes": ["Real 4f levels can lie within the gap, and absorb light below it.", "Coordinates of k are in the reciprocal axes of the conventional cell.", "The remaining notes are on the crystal's structure and ground state.", "Pr is calculated as trivalent, with its 4f electrons held in the core, so their moment and levels are left out. Its PAW file is pslibrary's, regenerated with an added f projector that was set by agreement with VASP.", "Pr's filled 4f level can really lie above the anions' bands, and narrow the gap greatly. Pr₂O₃'s measured optical gap is 3.9 eV (quoted by Boust et al., arXiv:2110.00400), while in our test HSE06 gave 5.3 with Pr's 4f shell frozen."], "values": {"band_gap_eV": 4.54, "gap_type": "indirect", "valence_top_at": "zone-boundary point k = (0.5, 0.5, 0)", "conduction_bottom_at": "zone-boundary point k = (0, 0, 1)", "least_direct_gap_eV": 4.96, "least_direct_gap_at": "zone-boundary point k = (0, 0, 1)"}, "structure": {"cell": {"a": 3.734, "c": 20.418}, "sites": [["Sr", "2a", 0, 0, 0], ["Pr", "4e", 0, 0, 0.1803], ["Al", "4e", 0, 0, 0.4096], ["O", "2b", 0, 0, 0.5], ["O", "4e", 0, 0, 0.2989], ["O", "8g", 0, 0.5, 0.1002]], "relaxed_in": "r²SCAN", "starting_structure": "a calculated one, made by putting other elements into a structure from the Materials Project or the Crystallography Open Database and relaxing it with the learned potential PET-OMat"}, "ground_state": {"method": "r²SCAN", "program": "our DFT code", "energy_above_hull_meV_per_atom": 0, "band_gap_eV": 3.59, "magnetic_order_without_4f_moments": "none"}, "run_times": {"this_property": ["Our DFT code, HSE06 single point with band energies (12 atoms, 49 k-points, bands at 5 k-points): 61 s on 16 vCPUs (Intel Xeon)."]}}